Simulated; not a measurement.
{"formula": "Bi4In2S9", "space_group": "P-3c1", "property": "point defect", "of": {"defect": "S on In's site"}, "method": {"name": "r²SCAN+rVV10 supercell at one k-point, searched from several starting structures in PBEsol, corrected for its size, and set against HSE06's band edges", "program": "VASP 6.6.1, with our DFT code for the band edges and the permittivity, and pydefect 0.10.1 for the correction"}, "notes": ["Charges from +3 to −1 were calculated, in a supercell of 90 atoms whose images lie 11.9 Å apart. There, at one mean-value k-point, away from Γ, VASP relaxed 19 defect structures with PBEsol, and then, with r²SCAN+rVV10, the best at each charge that the defect held. A relaxation stops, often at its first step in the second functional, once it is predicted to gain under 4 meV more in the first or 8 meV in the second, and that gain is counted. One that runs out of steps may have up to 50 meV left. The size correction (after Kumagai and Oba) uses a static permittivity of 36 to 42 by axis.", "Only the nearest neighbours are listed, so longer bonds may be left out.", "The remaining notes are on the crystal's structure and ground state.", "The ground state's band edges weren't searched for again with spin–orbit coupling, so its gap with that may be too wide. The ground state's two gaps alone don't show whether spin–orbit coupling has inverted the bands.", "Without spin–orbit coupling, the gap in r²SCAN+rVV10 of a compound of Pb, Bi or Po can be far wider than the real one, as it is in PbTe and Bi₂Te₃.", "With spin–orbit coupling a gap in r²SCAN+rVV10 is usually too narrow, unless the bands are inverted, so it needn't be nearer the real one than the gap without."], "caution": "Some of these results are doubtful; see the notes after them.", "values": {"host_band_gap_eV": 1.26, "stable_charges": [1, -1], "transition_levels": [{"charges": "+1/-1", "above_valence_band_eV": 0.45, "below_conduction_band_eV": 0.81}], "formation_energy_with_fermi_level_at_valence_band_top_eV": {"+1": 0.96, "0": 1.61, "-1": 1.86}, "formation_energy_with_fermi_level_in_mid_gap_eV": 1.24, "growth_for_these_energies": {"favours_the_defect": "most", "chemical_potentials_from_elements_at_0_K_eV": {"S": 0.0, "In": -1.98}, "in_equilibrium_with": ["the phases into which the crystal would decompose, in its place", "elemental S", "solid Bi₂S₃ from the Materials Project", "solid BiInS₃ (structure by analogy)"]}, "opposite_growth": {"chemical_potentials_from_elements_at_0_K_eV": {"S": -0.76, "In": -0.85}, "in_equilibrium_with": ["the phases into which the crystal would decompose, in its place", "elemental Bi", "solid Bi₂S₃ from the Materials Project", "solid BiInS₃ (structure by analogy)"], "adds_to_formation_energy_eV": 1.89}, "capture_of_a_carrier": {"charge_before": 0, "captures": "hole", "zero_phonon_line_eV": 0.65, "relaxation_energy_eV": 0.65, "mean_phonon_energy_meV": 12, "huang_rhys_factor": 55.8, "classical_barrier_to_nonradiative_capture_eV": 0.0, "emission_peak_if_radiative_eV": null, "emission_width_at_300_K_eV": null}}, "structure": {"cell": {"a": 6.896, "c": 18.559}, "sites": [["Bi", "4d", "1/3", "2/3", 0.02], ["Bi", "4d", "1/3", "2/3", 0.3137], ["In", "4c", 0, 0, 0.1509], ["S", "6f", 0.2833, 0, 0.25], ["S", "12g", 0.0316, 0.348, 0.9142]], "relaxed_in": "r²SCAN+rVV10", "starting_structure": "a calculated one from the Alexandria database"}, "ground_state": {"method": "r²SCAN+rVV10", "program": "our DFT code", "energy_above_hull_meV_per_atom": 69, "magnetic_order": "none"}, "notes_on_the_results": {"notes": ["Aligned by the mean electrostatic potential, HSE06's valence-band top lies 0.22 eV below r²SCAN+rVV10's, and its conduction-band bottom 0.08 eV above r²SCAN+rVV10's, whose gap is 0.96 eV with the supercell's settings. These values leave out spin–orbit coupling, which narrows the ground state's gap by 0.34 eV. Unless it is said below, a deep level stays put while those edges move, so its depth changes by that edge's shift.", "The level (+1/−1) takes more than one electron at once (negative U), and there the charge 0 lies 0.19 eV higher.", "At a charge of +1, it has 3 S at 2.09 Å, where In had 6 S at 2.60 to 2.68 Å (of which 3 S are now 3.16 Å away), and lies 0.9 Å off the site. At a charge of −1, it has 2 S at 2.08 Å, where In had 6 S at 2.60 to 2.68 Å (of which 4 S are now 3.05 to 3.49 Å away), and lies 0.7 Å off the site, and one S atom has moved 1.5 Å away from the defect's site.", "These energies put the crystal 69 meV per atom above its competing phases of other formulas, so it is taken as level with them, which narrows the chemical potentials' range or fixes them.", "At a charge of 0 the defect can capture a hole from the valence-band top, which frees 0.65 eV. The atoms then move, by 7.5 amu^½ Å in mass-weighted distance, and give 0.65 eV to phonons, which is more than that, so it gives off no light. Of that relaxation, 0.05 eV is the correction for the cell's size, mostly for the ions' polarisation beyond it. The motion and its forces are only those within the cell. By the forces that set off that motion, the phonons' mean energy is 12 meV, and so the Huang–Rhys factor is 56. The two states' parabolas cross 0.00 eV up, which is the classical barrier to capture without light. Any error in HSE06's gap passes into these energies. This capture is at the level (+1/0), 0.65 eV above the valence-band top and 0.61 eV below the conduction-band bottom. That isn't among the levels above, since the state at a charge of 0 misses being stable by 0.19 eV where it comes nearest. In that state, with one unpaired electron and 58% of the atoms' spin on two S, it has 3 S at 2.05 to 2.85 Å, where In had 6 S at 2.60 to 2.68 Å (of which 3 S are now 2.90 to 3.25 Å away), and lies 0.8 Å off the site. Stiff modes rule the phonons' mean energy, so the Huang–Rhys factor is a lower bound. In our tests in GaN, this method's emission peaks were 0.15 to 0.9 eV too low.", "No growth is in equilibrium with so unstable a crystal. Its own atoms' chemical potentials are on average 0.07 eV higher than those that are used, and one element's may be many times that, which would shift the formation energies, but not the levels."], "on_the_method": {"known_error": "This sort of defect wasn't checked systematically, but donors' levels deeper than 0.1 eV were 0.4 eV from measured ones on average, and anion vacancies' 0.6 eV; formation energies were 0.5 eV off for Schottky and Frenkel pairs, nearly all in halides, and a like calculation of neutral oxygen vacancies was 0.8 eV off."}}, "run_times": {"this_property": ["Our DFT code, r²SCAN single point (30 atoms, 36 k-points): 43 s on 4 vCPUs (Intel Xeon Platinum 8259CL).", "Our DFT code, r²SCAN single point (30 atoms, 72 k-points): 13 s on 16 vCPUs (AMD EPYC).", "Our DFT code, r²SCAN single point with band energies, 2 runs (30 atoms, 36 k-points): 11 s (bands at 4 k-points) and 26 s (bands at 48 k-points) on 16 vCPUs (AMD EPYC).", "Our DFT code, HSE06 single point (30 atoms, 36 k-points): 3.1 min on 32 vCPUs (AMD EPYC).", "Our DFT code, r²SCAN single point with band energies (30 atoms, 36 k-points, bands at 4 k-points): 18 s on 4 vCPUs (AMD EPYC 9R45).", "Our DFT code, r²SCAN DFPT Γ-point phonons, permittivity and Born charges with their ground state (30 atoms, 36 k-points, further k-points of its own for the field's response): 11 s on one H100 GPU.", "pydefect, finite-size charge corrections, 28 runs: 2 to 6 s each on 4 vCPUs, summing to 81 s.", "Its runs, timed or not, include those on the perfect crystal, and any on an element, but not those behind its hull of competing phases."]}}